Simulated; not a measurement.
{"formula": "Ba2PtH6", "space_group": "Cmce", "property": "effective masses", "method": {"name": "r²SCAN without spin–orbit coupling or phonons, as the bare bands' conductivity masses, averaged over each edge's carriers at 300 K", "program": "The DFT code and BoltzTraP2 26.3.1", "known_error": "In our tests against HSE06 with spin–orbit coupling, r²SCAN's mean masses were 8% off for the electrons of 12 semiconductors and 13% off for the holes of nine, which were mostly too light."}, "notes": ["A carrier's mass is the harmonic mean over directions.", "The distance to the next band is the least at one k-point, among the states within 0.1 eV of the edge.", "Spin–orbit coupling on its heavy atoms can change the masses markedly.", "Coordinates of k are in the reciprocal axes of the conventional cell.", "The remaining notes are on the crystal's structure and ground state.", "The gap in r²SCAN is typically 20 to 30% too narrow, by our tests."], "caution": "Some of these results are doubtful; see the notes after them.", "values": {"electron_mass_mₑ": 0.47, "electron_masses_by_direction_mₑ": {"along c": 0.31, "along b": 0.5, "along a": 0.85}, "electron_density_of_states_mass_mₑ": 1.1, "effective_density_of_conduction_states_at_300_K_per_cm3": 2.9e+19, "conduction_bottom_at": "near k = (1, 0, 0.45)", "distance_to_the_next_conduction_band_eV": 0.0, "hole_mass_mₑ": 0.57, "hole_masses_by_direction_mₑ": {"along c": 0.38, "along b": 0.39, "along a": 37}, "hole_density_of_states_mass_mₑ": 8.8, "effective_density_of_valence_states_at_300_K_per_cm3": 6.6e+20, "valence_top_at": "near k = (0.03, 0.25, 0.25)", "distance_to_the_next_valence_band_eV": 0.0}, "structure": {"cell": {"a": 14.505, "b": 5.991, "c": 5.992}, "sites": [["Ba", "8d", 0.3584, 0, 0], ["Pt", "4a", 0, 0, 0], ["H", "8d", 0.114, 0, 0], ["H", "8e", 0.25, 0.2502, 0.25], ["H", "8f", 0, 0.1965, 0.1965]], "relaxed_in": "r²SCAN", "starting_structure": "a calculated one from the Materials Project"}, "ground_state": {"method": "r²SCAN", "program": "dft", "energy_above_hull_meV_per_atom": 0, "magnetic_order": "none"}, "notes_on_the_results": {"notes": ["A check of the slopes at some points suggests that the interpolation makes the electrons about 9% too heavy."]}, "run_times": {"this_property": ["r²SCAN single point with band energies, 2 runs (18 atoms, 36 k-points): 7 s (bands at 1 k-point) and 22 s (bands at 42 k-points) on 4 vCPUs (AMD EPYC).", "r²SCAN single point with band energies, 5 runs (18 atoms, 36 k-points): from 9 s (bands at 259 k-points) to 17 s (bands at 320 k-points) on 16 vCPUs (AMD EPYC), summing to 60 s.", "BoltzTraP2, band interpolation and Boltzmann transport (18 atoms, 4 bands, 765 irreducible k-points): 18 s on 4 vCPUs (Intel Xeon).", "Together these used 19 vCPU-minutes."]}}